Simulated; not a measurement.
{"formula": "Ag2Mg2TeO6", "space_group": "C2/m", "property": "elastic stiffness", "method": {"name": "r²SCAN, from the stresses under strains of about 1% with the atoms relaxed, at 0 K", "program": "dft", "known_error": "In our tests of r²SCAN on semiconductors and insulators without moments, the bulk modulus was typically 6% from the measured one (167 crystals), and the shear modulus 4%, mostly too high (57)."}, "notes": ["The constants are the independent ones, in Voigt's notation, with x along a and y in the plane of a and b.", "The first three moduli are a polycrystal's, as Hill's means of Reuss's and Voigt's bounds, and they give the sound speeds and the Debye temperature. The hydrostatic bulk modulus is a single crystal's, in the limit of zero pressure. The minimum conductivity is Cahill's estimate of what vibrations alone would carry in the same solid fully disordered, at high temperature, and isn't the crystal's.", "An elastically stable crystal can still have unstable vibrations.", "The values leave out spin–orbit coupling.", "The remaining notes are on the crystal's structure and ground state.", "r²SCAN puts Cu's and Ag's filled d levels too high, so such a compound's gap is typically 0.8 to 1.5 eV too narrow, and can close."], "caution": "Some of these results are doubtful; see the notes after them.", "values": {"bulk_modulus_GPa": 84.4, "shear_modulus_GPa": 30.3, "young_modulus_GPa": 81.1, "poisson_ratio": 0.34, "elastically_stable": true, "elastic_constants_GPa": {"C11": 181, "C12": 51.6, "C13": 19.9, "C22": 183, "C23": 33.8, "C33": 237, "C44": 6.7, "C55": 5.5, "C66": 67.6, "C15": 1.0, "C25": 4.1, "C35": 18.4, "C46": -0.4}, "density_g_per_cm3": 5.34, "hydrostatic_bulk_modulus_GPa": 78.5, "bulk_modulus_bounds_GPa": [78.5, 90.2], "shear_modulus_bounds_GPa": [11.5, 49.0], "universal_anisotropy_index": 16, "bulk_over_shear_modulus": 2.79, "young_moduli_along_x_y_z_GPa": [166, 164, 173], "linear_compressibilities_along_x_y_z_per_TPa": [3.98, 3.9, 4.87], "longitudinal_sound_speed_km_per_s": 4.83, "transverse_sound_speed_km_per_s": 2.38, "mean_sound_speed_km_per_s": 2.67, "debye_temperature_K": 332, "minimum_lattice_thermal_conductivity_W_per_m_K": 0.93}, "structure": {"cell": {"a": 5.293, "b": 9.196, "c": 6.321, "beta": 99.27}, "sites": [["Ag", "4g", 0, 0.1628, 0], ["Mg", "4h", 0, 0.3368, 0.5], ["Te", "2c", 0, 0, 0.5], ["O", "4i", 0.3354, 0, 0.6591], ["O", "8j", 0.1211, 0.1581, 0.3338]], "relaxed_in": "r²SCAN", "starting_structure": "a calculated one from the Alexandria database"}, "ground_state": {"method": "r²SCAN", "program": "dft", "energy_above_hull_meV_per_atom": 17, "magnetic_order": "none"}, "notes_on_the_results": {"notes": ["The crystal is so anisotropic that its polycrystal's shear modulus, and what follows from that, is only a rough guide."]}, "run_times": {"this_property": ["r²SCAN relaxation in a fixed cell for the elastic constants, 9 runs (11 atoms, 120 k-points): from 9 s (2 steps) to 19 s (4 steps) on 16 vCPUs (AMD EPYC), summing to 2.1 min."]}}